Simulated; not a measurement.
{"formula": "MoRhPd2", "space_group": "R3m", "property": "optical response and colour of a metal", "method": {"name": "r²SCAN", "program": "dft", "known_error": "In our tests on 21 metals, its reflectance near 633 nm missed the measured one by 4 percentage points in the median, but by 19 to 28 in copper, TiN and AuAl₂, and in an earlier test by 38 in VN."}, "notes": ["The spectrum is that of independent particles, without local fields or spin–orbit coupling. The free electrons' damping isn't calculated, but taken as 0.1 eV. The transitions between bands are smeared by 0.1 eV, and their lifetimes, which would smooth peaks and dips, are left out.", "A reflectance is a flat surface's at normal incidence, and the colour is that of its mirror reflection in daylight. They and ε are means over polarisations. The film is free-standing and has that mean ε, and the sunlight is AM1.5G. The sphere is far smaller than the wavelength, and a value for a range is a mean over photon energy.", "The lowest plasmon is taken as the first energy at which ε₁ rises through zero with an ε₂ under 2, or under 5 if that zero is sharp. The strongest peak of energy loss can lie far higher. Over 8 eV ε₁ often grazes zero, so the plasmon can be many eV wide, and another zero could have counted. Its energy hasn't been tested against measurement."], "structure": {"cell": {"a": 2.747, "c": 27.05}, "sites": [["Mo", "3a", 0, 0, 0], ["Rh", "3a", 0, 0, 0.2549], ["Pd", "3a", 0, 0, 0.5025], ["Pd", "3a", 0, 0, 0.7499]], "relaxed_in": "r²SCAN", "starting_structure": "a calculated one from the Alexandria database"}, "values": {"unscreened_plasma_energy_of_free_electrons_eV": 6.61, "least_unscreened_plasma_energy_over_polarisations_eV": 4.44, "polarisation_of_plasmon_and_onset": "across c", "lowest_plasmon_eV": 9.49, "interband_onset_eV": null, "reflectance_percent": {"450 nm": 70, "550 nm": 70, "633 nm": 71, "650 nm": 72}, "permittivity_at_633_nm": {"ε1": -16, "ε2": 34}, "interband_ε2": {"0.5 eV": 122, "0.75 eV": 75, "1 eV": 60, "1.25 eV": 54, "1.5 eV": 45, "2 eV": 32, "3 eV": 18, "5 eV": 7.0}, "plasmonic_quality_−ε1/ε2_at_633_nm": 0.47, "colour_CIELAB": {"L*": 87, "a*": 0, "b*": 0, "C*": 0}, "sunlight_absorbed_by_an_opaque_piece_percent": 25, "daylight_through_a_10_nm_film_percent": 12, "width_of_hyperbolic_range_eV": 0.0, "absorption_of_a_small_sphere_in_water_um2_per_um3": {"400 to 700 nm": 8.4, "700 to 1350 nm": 2.3}, "mean_interband_ε2_from_800_to_2500_nm": 65}, "ground_state": {"method": "r²SCAN", "program": "dft", "energy_above_hull_meV_per_atom": 86, "magnetic_order": "none"}, "notes_on_the_results": {"notes": ["The free electrons' plasma energy is 6.61 eV (7.5 across c and 4.4 along c). The plasmon is given for light polarised across c, where the crystal conducts best. With the transitions between bands, the lowest plasmon lies at 9.49 eV, where that polarisation's ε₁ rises through zero and ε₂, with the free electrons' part, is 1.8.", "For light polarised across c, the ε₂ of the transitions between bands is already over 1 at 0.3 eV, the lowest energy that is looked at, so no onset is given. A clear window, in which it stays under 1 just above the plasmon, is looked for only where the plasmon lies under 5 eV.", "At 633 nm, depending on the polarisation, it reflects 73% across c and 67% along c, a contrast of 6 points.", "The absorption of a small sphere of it in water has no strong, clear peak between 0.5 and 5 eV, but rises to 70 μm² per μm³ by 5 eV. The sphere's plasmon needs ε₁ near −3.5 and a small ε₂.", "From 0.74 eV to 1.36 eV, ε₁ is negative for one polarisation and positive for another. But to count as hyperbolic it has to be larger in size than ε₂ in both, and no such range is 0.05 eV wide. Within that stretch it comes nearest at 1.08 eV, where ε is −52 + 59i across c and 17 + 64i along c."]}, "run_times": {"this_property": ["r²SCAN single point with independent-particle optics (4 atoms, 1,024 k-points, 75 bands, k·p interpolation between the k-points): 70 s on 4 vCPUs (Intel Xeon)."]}}